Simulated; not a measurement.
{"formula": "MnCoRuSn", "space_group": "F-43m", "property": "magnetocrystalline anisotropy and orbital moments", "method": {"name": "r²SCAN with spin–orbit coupling, in the projected form, by second variation, summed by tetrahedra", "program": "dft", "known_error": "On 20 ferromagnetic metals in our tests, given their measured structures and orders, it had the measured easy direction for 16 and the anisotropy constant within a factor of two for 10, but another order can reverse its sign. r²SCAN has no unique form for spins that can tilt. On 60 random magnets with small cells, in the DFT code but with smearing, older PAW data and coarser k-meshes, the spin–orbit part in its multicollinear form, which we trust less, differed from the projected form's by a median of 21%, and had the other sign for 6. In the projected form, second variation came within 10% of self-consistent runs for 56 of the 58 of those that had both."}, "notes": ["The anisotropy is for 0 K, and includes the dipolar energy. We haven't tested the orbital moments against measurements.", "The remaining notes are on the crystal's structure and ground state.", "r²SCAN puts the magnetic metals Cr, Fe and Co too low in energy beside many of their compounds, so one that has been made can seem unstable, most of all where that element is among its competing phases.", "r²SCAN can give a metal moments that are too large, or that the real one lacks, and can choose the wrong order."], "caution": "The crystal's structure or ground state is in some doubt; see the notes after the results.", "structure": {"cell": {"a": 6.145}, "sites": [["Mn", "4a", 0, 0, 0], ["Co", "4c", 0.25, 0.25, 0.25], ["Ru", "4d", 0.75, 0.75, 0.75], ["Sn", "4b", 0.5, 0.5, 0.5]], "relaxed_in": "r²SCAN", "starting_structure": "a calculated one from the Open Quantum Materials Database"}, "values": {"anisotropy_constant_MJ_per_m3": -0.76, "anisotropy_energy_meV_per_magnetic_atom": -0.14, "easy_plane_at_right_angles_to": "[1 −1 1]", "direction_is_clear_of_the_k_point_error": true, "orbital_moments_μB": {"spins along [1 −1 1]": {"Mn": 0.022, "Co": 0.049, "Ru": -0.002, "Sn": -0.002}, "spins along [110]": {"Mn": 0.023, "Co": 0.047, "Ru": -0.001, "Sn": 0.001}}}, "ground_state": {"method": "r²SCAN", "program": "dft", "energy_above_hull_meV_per_atom": 39, "magnetic_order": "antiferromagnetic"}, "notes_on_the_results": {"notes": ["In the calculated order, spins are opposed in 1/4 of the Co–Mn pairs at 2.66 Å. The real crystal's pattern can be another.", "Spin–orbit coupling is added to the collinear state by second variation. In r²SCAN the spin moments within atomic spheres are Mn ±3.70, Co ±1.46, Ru ±0.13 μB. The magnetic atoms are taken to be those of Mn and Co.", "The spins lie in the plane at right angles to [1 −1 1]. Along [1 −1 1] they cost 0.138 meV per magnetic atom more, so K = −0.76 MJ/m³, to within about 0.03 from the k-points and how they are summed. The order has less symmetry than the crystal, and this is for the domain whose spins are reversed by the shortest step along [101] and kept by that along [011].", "In meV per magnetic atom, the energy along [110] less that along [1 −1 1] is made of −0.038 from spin–orbit coupling in second variation with smearing, −0.008 from removing the smearing and −0.092 from the dipolar fields between the atoms (without a sample's shape). Half the change in each element's spin–orbit energy is Mn +0.002, Co −0.015, Ru −0.025, Sn +0.006. That splits what two elements cause together equally between them, and would add up to the first part if second order were exact.", "Orbital moments are means over a site's atoms, projected on orthogonalised (Löwdin) atomic orbitals, in second variation, and positive where parallel to the atom's spin.", "The dipolar part is summed over the spin density of the run without spin–orbit coupling. It leaves out each atom's field on itself, taking an atom to be all the points that lie nearest to it.", "In its projected form, r²SCAN sees the spin density only along the direction that is being tested, so a tilt of the spins away from that direction has no exchange field.", "The finest k-mesh has 3,136 points. The directions' energies are summed on it by tetrahedra, which have no smearing but converge more slowly with the k-mesh. The density, the spin and orbital moments and the elements' shares have a Gaussian smearing of 0.1 eV. The PAW data and the cutoff, of 561 eV, are the defaults of the DFT code.", "The remaining notes are on the crystal's structure and ground state.", "In its magnetic order, a distortion shifts atoms by up to 0.04 Å, which is averaged out in the structure that is given."]}, "run_times": {"this_property": ["r²SCAN single point (8 atoms, 392 k-points, spin-polarised): 29 s on 4 vCPUs (Intel Xeon).", "NumPy and SciPy, dipolar sum over the spin density: 5 s on 4 vCPUs (Intel Xeon).", "r²SCAN single point with force-theorem magnetic anisotropy, continued from the converged state, 2 runs (8 atoms, 392 k-points, spin-polarised): 85 s and 5.1 min (3,136-point k-mesh for the non-self-consistent bands) on 4 vCPUs (Intel Xeon).", "Together these used 28 vCPU-minutes."]}}